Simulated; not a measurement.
{"formula": "HgScTc2O8", "space_group": "P-3m1", "property": "magnetic ground state among collinear orders", "method": {"name": "r²SCAN+rVV10", "program": "dft", "known_error": "On oxides and halides that come out as metals without a U in our tests, it told rightly whether a magnet has a net moment or is an antiferromagnet in 25 of 44, and gave moments to 32 of 38 that have no magnetic order. Its competing phases and elements may have used any of our builds. Put on one zero, their energies agreed within 0.13 meV per atom in nine of ten, but about one magnetic run in fifty ended in another state."}, "notes": ["The moments are spins alone, and a site's is that within a sphere whose radius is about 0.4 of its atom's shortest bond.", "The values with spin–orbit coupling rest on a further run, with no atom moved and the spins started along c. All the others leave it out.", "The polarisation is averaged over about 0.1 eV.", "Without a U, r²SCAN+rVV10 can turn an insulating oxide or halide with moments into a metal.", "r²SCAN+rVV10 can give a metal moments that are too large, or that the real one lacks, and can choose the wrong order."], "caution": "Some of these results are doubtful; see the notes after them.", "structure": {"cell": {"a": 5.842, "c": 7.478}, "sites": [["Hg", "1a", 0, 0, 0], ["Sc", "1b", 0, 0, 0.5], ["Tc", "2d", "1/3", "2/3", 0.2652], ["O", "2d", "1/3", "2/3", 0.0392], ["O", "6i", 0.1708, 0.8292, 0.3446]], "relaxed_in": "r²SCAN+rVV10", "starting_structure": "a calculated one from the Alexandria database"}, "values": {"magnetic_order": "ferromagnetic", "kind_of_order_is_decided_in_this_method": false, "net_moment_μB_per_formula_unit": 0.75, "magnetisation_T": 0.04, "site_moments_μB": {"Sc": 0.05, "Tc": 0.15}, "spin_polarisation_at_fermi_level_percent": 50, "with_spin_orbit": {"sizes_of_spin_moments_μB": {"Tc": 0.16}, "net_spin_moment_μB_per_formula_unit": 0.84}, "without_it_on_the_same_k_points": {"sizes_of_spin_moments_μB": {"Tc": 0.16}, "net_spin_moment_μB_per_formula_unit": 0.84}, "list_of_orders": [{"order": "no moments", "energy_meV_per_magnetic_atom": -0.1}, {"order": "parallel spins", "energy_meV_per_magnetic_atom": 0}, {"order": "spins opposed in all of the Tc–Tc pairs at 5.21 Å", "energy_meV_per_magnetic_atom": 3.2}]}, "ground_state": {"method": "r²SCAN+rVV10", "program": "dft", "energy_above_hull_meV_per_atom": 117}, "notes_on_the_results": {"notes": ["By their coarse meshes of k-points, the list's energies can be several meV off.", "The crystal's strongest bonds, judged by their lengths, formed layers before its relaxation, and now form a three-dimensional network.", "The magnetic order is undecided, since the lowest states are too close to rank with confidence. One of them has no moments, and the values are for another.", "This is the lowest state found from 11 collinear starts. The list's distances and energies, per Tc, are from rougher runs with fewer k-points, on the structure relaxed from parallel spins. The differences below zero are too small for those runs to tell, and the lowest had no final run.", "The ground state's Fermi level lies about 0.5 eV above a gap of about 1.0 eV, with 1 electron between them for every 12 atoms. It isn't a half-metal: the minority spin has a gap of 1.35 eV, but the Fermi level lies 0.11 eV above it."]}}